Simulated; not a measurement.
{"step": "Mo(CH3C(CH2)(CH3)N)((CH3)3CN)* → Mo((CH3)3CN)* + CH3C(CH2)(CH3)N*", "face": "Mo₅Si₃(110)", "about": "Part of a network of reactions for the thermal atomic layer deposition of Mo5Si3 on itself. The slab was cut from the crystal at rev-vdW-DF2's lattice (a = 9.661, c = 4.905 Å), and is 6.8 Å thick, with its lowest 39% of atoms held and Si outermost. In rev-vdW-DF2 it had the lowest surface energy of 18 endings of 3 low-index faces that aren't polar, each in its smallest cell, at chemical potentials midway between those of the film's equilibria with its two neighbouring solids. In rev-vdW-DF2's tests of this slab with Cl, CO and an adatom, a finer k-mesh than the energies' moved an energy of adsorption by up to 0.01 eV (0.7%), a wider cell (where the site was the same) by 0.010 eV (0.5%), and more held layers by 0.11 eV (5.8%), where the percentages are of those energies' mean size.", "method": "Plane-wave PAW DFT in our DFT code. rev-vdW-DF2 made the structures and vibrations, from starts that learned potentials proposed, and r²SCAN+rVV10, optB88-vdW and RPBE are single points on those structures. optB88-vdW is close kin to rev-vdW-DF2, so their agreement shows little, and RPBE has no dispersion, so it binds large fragments too weakly. A star marks what is adsorbed. Each fragment is alone in its cell on a clean face, where a film that grows is crowded and rough. Energies are electronic, with no zero-point energy unless they say so. The slab is Mo50Si40, with its lowest 35 atoms held, in a cell of 1.68 nm² by 25 Å, with a dipole correction. Its k-mesh is 2×2 shifted for structures and 3×3 shifted for energies, which are extrapolated from a Gaussian smearing of 0.2 eV. Each energy had a search for lower electronic states. rev-vdW-DF2's also tested for a magnet, and the other methods have spin only where it found one. Wavenumbers are with the slab held still, so by the reduced mass the stretch of a bond to one of its atoms is too low, by up to about half where that atom is much the lighter. Reactants and products are each at their lowest found, and apart, from runs that aren't among those timed here. Atoms count as bonded within 1.22 times the sum of their covalent radii plus 0.1 Å, and hollows of different stacking aren't told apart.", "search": "The learned potential PET-MAD began 18 scans and 40 guesses with the bonds half made, and refined the lowest, which it also tried at 24 other places. Another learned potential climbed from 32 copies of the lowest tops. DFT tried 2 of the lowest paths, and a lower one may exist. Moves between sites and conformers are taken to be faster than the step. One calculator jumped between all these structures, which is the likely cause of any warning on its trajectory's energy.", "known_errors": ["Against 15 barriers of small molecules on Ru, Rh, Ir and NiAl, derived from measurements (three are those of functionals that match molecular beams, one of them RPBE), the mean absolute error was 0.41 eV (46% of the mean size) in rev-vdW-DF2, 0.50 (55%) in r²SCAN+rVV10, 0.35 (39%) in optB88-vdW and 0.16 (18%) in RPBE. On average rev-vdW-DF2 put the 7 from the gas 0.56 eV (77%) too low, the 5 splittings on the surface 0.29 eV (31%) too low and the 3 recombinations 0.28 eV (22%) too high. In rev-vdW-DF2, 29 differences between them of over 0.2 eV (0.87 on average) were 58% off, and 86% had the right sign. So rev-vdW-DF2 missed our pass mark (0.2 eV and 25%, with differences under 50% off and 85% right in sign). RPBE met it. Trends between faces are barely tested. No measured case had a halogen, a precursor or a large ligand, or was on Mo or a silicide.", "In all 26 whole reactions that were checked against tabulated enthalpies (of metal halides, carbonyls and RuO₄), all four methods put the way from the gaseous precursor to the film too far uphill, by a mean 1.6 to 1.9 eV a molecule (47% to 57% of the mean size). Their spread doesn't show this error, and how it's shared among the steps is unknown.", "A random 162 steps were searched again on PET-MAD alone, about three times as hard and from another seed. In rev-vdW-DF2 its top was over 0.1 eV lower (about 14% of a typical barrier) in 24, and that much higher in 11. Only 10 of the lower ones were converged saddles that lead to the products, and those were at most 0.5 eV lower.", "As a test of the program alone, VASP made r²SCAN+rVV10 single points on the same structures for 1099 steps of smaller fragments without spin. Its barriers differed from our DFT code's by a mean 0.004 eV (0.6% of their mean size), and by at most 0.03."], "outcome": "The top is a saddle that was converged on DFT's forces, with a negative curvature along its mode. DFT relaxations from its two sides gave the structures before and after it. Those could stop at 0.05 eV/Å, so either may be a shelf and no true minimum.", "top_above_the_reactants_eV": {"rev-vdW-DF2": 1.18, "r²SCAN+rVV10": 1.32, "optB88-vdW": 1.14, "RPBE": 1.24, "range": "0.18 eV, 15% of their mean size (0.18 eV without RPBE)"}, "reaction_energy_eV": {"rev-vdW-DF2": 0.46, "r²SCAN+rVV10": 0.51, "optB88-vdW": 0.46, "RPBE": 0.5, "range": "0.05 eV, 10% of their mean size (0.05 eV without RPBE)", "signs": "agree"}, "rates": {"about": "By transition-state theory, at kT/h over the highest in free energy of the top and the two sides, with no tunnelling, diffusion or count of equivalent paths. Where two fragments meet, a constant is per site, and is to be multiplied by both coverages. The adsorbate's atoms vibrate harmonically on a rigid slab, with imaginary modes and those under 50 cm⁻¹ raised to that, which understates the entropy of what is loosely bound.", "°C": [200, 300, 400], "forward": {"rev-vdW-DF2_zero_point_change_to_the_top_eV": -0.07, "rev-vdW-DF2_prefactor_over_the_top_at_300_°C_per_s": "8.7e+12", "log10_rate_constant_per_s": {"rev-vdW-DF2": [1.1, 3.2, 4.7], "r²SCAN+rVV10": [-0.5, 1.9, 3.6], "optB88-vdW": [1.4, 3.5, 4.9], "RPBE": [0.4, 2.6, 4.2], "range": [1.9, 1.6, 1.3], "range_without_RPBE": [1.9, 1.6, 1.3]}}, "backward": {"rev-vdW-DF2_zero_point_change_to_the_top_eV": -0.04, "rev-vdW-DF2_prefactor_over_the_top_at_300_°C_per_s": "5.4e+12", "log10_rate_constant_per_s": {"rev-vdW-DF2": [5.5, 6.8, 7.7], "r²SCAN+rVV10": [4.5, 5.9, 7.0], "optB88-vdW": [5.9, 7.1, 8.0], "RPBE": [5.3, 6.6, 7.5], "range": [1.4, 1.2, 1.0], "range_without_RPBE": [1.4, 1.2, 1.0]}}}, "in_rev-vdW-DF2": {"apart": {"Mo(CH3C(CH2)(CH3)N)((CH3)3CN)*": "Mo to 3 Mo and 3 Si; C to 1 Si; N to 1 Mo and 1 Si; N to 2 Mo", "Mo((CH3)3CN)*": "Mo to 3 Mo and 3 Si; N to 2 Mo", "CH3C(CH2)(CH3)N*": "C to 1 Si; N to 2 Mo and 1 Si"}, "along_the_path": {"before": {"eV_against_the_top_on_the_structures_mesh": -0.77, "parting_Mo1–N14_Å": 1.96, "bonded": "Mo to 3 Mo and 3 Si; C to 1 Si; N to 1 Mo; N to 2 Mo"}, "top": {"eV_against_the_top_on_the_structures_mesh": 0.0, "parting_Mo1–N14_Å": 2.86, "bonded": "Mo to 3 Mo and 3 Si; C to 1 Si; N to 2 Mo (×2)"}, "after": {"eV_against_the_top_on_the_structures_mesh": -0.76, "parting_Mo1–N14_Å": 4.1, "bonded": "Mo to 3 Mo and 3 Si; C to 1 Si; N to 2 Mo and 1 Si; N to 2 Mo"}}, "at_the_top": {"bonds_to_the_slab_Å": {"Mo1–Si(s)": [2.34, 2.5, 2.59], "Mo1–Mo(s)": [2.75, 2.95, 3.07], "C2–Si(s)": [1.97], "N14–Mo(s)": [1.97, 2.12], "N28–Mo(s)": [2.12, 2.18]}, "own_bonds_Å": {"C2–C5": 1.59, "C5–C6": 1.54, "C5–C10": 1.54, "C5–N14": 1.5, "C15–C19": 1.53, "C19–C20": 1.54, "C19–C24": 1.54, "Mo1–N28": 2.16, "C19–N28": 1.5}, "bader_charge_e": -1.7, "bader_charges_e": {"Mo1": 0.51, "C2": -0.6, "C5": 0.34, "C6": 0.01, "C10": 0.02, "N14": -1.1, "C15": 0.01, "C19": 0.33, "C20": 0.02, "C24": -0.0, "N28": -1.15}, "work_function_eV": {"clean": 4.94, "with_it": 4.08}, "d_band_centre_of_the_bonded_atoms_when_clean_eV": -0.34, "largest_move_of_a_slab_atom_Å": 0.31, "wavenumbers_cm-1": "136i 65 76 89 97 127 132 148 179 206 218 227 241 252 258 270 293 296 323 333 348 367 375 428 447 476 514 535 580 598 663 753 758 863 871 886 889 894 913 916 980 994 997 1037 1074 1137 1143 1153 1189 1195 1200 1319 1329 1334 1348 1362 1380 1391 1402 1413 1419 1420 1427 1435 1437 1444 1445 2789 2836 2922 2924 2926 2931 2961 2964 2969 2992 2993 2997 2998 3007 3012 3014 3019", "structure_Å": "Mo1 0.00 0.00 0.66; C2 -3.76 -0.96 1.87; H3 -4.65 -1.38 2.36; H4 -3.45 -0.10 2.48; C5 -2.61 -2.06 1.90; C6 -3.22 -3.42 2.28; H7 -2.44 -4.20 2.26; H8 -4.02 -3.71 1.58; H9 -3.65 -3.37 3.29; C10 -1.59 -1.68 2.99; H11 -2.06 -1.60 3.98; H12 -0.78 -2.43 3.03; H13 -1.15 -0.69 2.76; N14 -1.84 -2.19 0.62; C15 4.01 0.72 2.30; H16 4.77 0.09 1.81; H17 4.01 1.71 1.82; H18 4.30 0.85 3.35; C19 2.63 0.07 2.22; C20 2.65 -1.29 2.93; H21 3.41 -1.94 2.48; H22 1.68 -1.80 2.84; H23 2.88 -1.16 4.00; C24 1.61 0.98 2.94; H25 1.61 2.00 2.52; H26 1.84 1.05 4.01; H27 0.57 0.57 2.89; N28 2.15 -0.14 0.81; Mo(s) -0.71 0.92 -2.05; Si(s) 0.48 -1.33 -1.20; Mo(s) -2.26 -1.21 -1.04; Mo(s) 1.99 1.15 -0.86; Si(s) -0.14 2.41 0.03; Si(s) -2.21 1.23 0.09; Si(s) -4.37 -0.20 0.16; Mo(s) -1.07 -3.59 -0.77; Mo(s) 3.20 -1.20 -0.78"}}, "notes": ["Whatever has over nine atoms other than H is in a wider cell than the rest. Each energy is taken against its own cell's clean slab."], "run_times": ["a search for a fragment's poses with the learned potential PET-MAD (118 atoms): 1,321 s on 16 vCPUs (AMD EPYC).", "a search for a step's saddles with the learned potential PET-MAD (118 atoms): 1,571 s on 16 vCPUs (Intel Xeon).", "rev-vdW-DF2 search for a saddle and its ends in our DFT code, with the learned potential PET-MAD choosing the steps (118 atoms): 1,269 s on 16 vCPUs (AMD EPYC).", "rev-vdW-DF2 relaxation of a slab in our DFT code (90 atoms): 49 s on 16 vCPUs (AMD EPYC).", "rev-vdW-DF2 single point on a slab in our DFT code, with a search for lower electronic states, 3 runs (90 to 118 atoms): 79 to 846 s each on 16 vCPUs (AMD EPYC, Intel Xeon).", "r²SCAN+rVV10 single point on a slab in our DFT code, with a search for lower electronic states, 2 runs (90 to 118 atoms): 182 to 268 s each on 16 vCPUs (AMD EPYC).", "optB88-vdW single point on a slab in our DFT code, with a search for lower electronic states, 2 runs (90 to 118 atoms): 248 to 280 s each on 16 vCPUs (Intel Xeon).", "RPBE single point on a slab in our DFT code, with a search for lower electronic states, 2 runs (90 to 118 atoms): 86 to 216 s each on 16 vCPUs (AMD EPYC, Intel Xeon).", "searches for saddles and their ends with a learned potential, and not DFT (118 atoms): 35 s on one shared H100.", "rev-vdW-DF2 force constants of an adsorbate by finite differences in our DFT code, 5 runs (118 atoms): 645 to 2,660 s each on 16 vCPUs (AMD EPYC, Intel Xeon)."]}